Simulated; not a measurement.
{"formula": "BaLa2Fe2O7", "space_group": "I4/mmm", "property": "refractive index and optical absorption", "method": {"name": "r²SCAN+U by independent particles, moved to HSE06's gap, without excitons, local fields, phonons or spin–orbit coupling", "program": "dft", "known_error": "We have no test on magnets, and in our tests on 54 other crystals with direct gaps over 1.2 eV, it missed the refractive index measured below the gap by 3% on average."}, "notes": ["In a magnet one shift for all transitions is crude, and those within an ion's own shell, which colour many such crystals, are missing. r²SCAN+U misplaces the f levels of La, so the transitions from or to them are unreliable.", "The onsets share the error of HSE06's gap. In our tests on 44 magnetic insulators of 3d metals, HSE06 missed the measured gap, mostly an edge of absorption, by 0.7 eV on average, and was usually too wide.", "The remaining notes are on the crystal's structure and ground state.", "In our tests on oxides, the gap in r²SCAN with a U missed measured ones by 0.5 eV on average, and was about as often too wide as too narrow.", "r²SCAN+U can choose the wrong magnetic order, or give one to a crystal that really has none."], "structure": {"cell": {"a": 3.945, "c": 20.737}, "sites": [["Ba", "2a", 0, 0, 0], ["La", "4e", 0, 0, 0.1821], ["Fe", "4e", 0, 0, 0.4043], ["O", "2b", 0, 0, 0.5], ["O", "4e", 0, 0, 0.2946], ["O", "8g", 0, 0.5, 0.1055]], "relaxed_in": "r²SCAN+U (U = 2.5 eV on Fe)", "starting_structure": "a calculated one from the Materials Project"}, "values": {"refractive_index_at_long_wavelengths": 2.17, "electronic_permittivity": 4.73, "refractive_index_at_589_nm": 2.25, "refractive_index_at_589_nm_by_polarisation": {"across c": 2.24, "along c": 2.27}, "birefringence_at_long_wavelengths": 0.03, "birefringence_at_589_nm": 0.029, "abbe_number": 22, "onset_of_direct_absorption_at_1_per_μm_eV": 3.91, "onset_above_band_gap_eV": 0.19, "onset_of_direct_absorption_at_10_per_μm_eV": 4.04, "direct_absorption_at_589_nm_per_μm": 0, "efficiency_of_an_ideal_solar_cell_0.5_μm_thick_by_direct_absorption_percent": 0.1}, "ground_state": {"method": "r²SCAN+U", "program": "dft", "energy_above_hull_meV_per_atom": 0, "magnetic_order": "antiferromagnetic"}, "notes_on_the_results": {"notes": ["Every transition is moved up by 1.00 eV, which makes the least direct gap 3.82 eV, as in HSE06. The band gap in HSE06 is 3.73 eV, and without phonons nothing is absorbed between the two.", "The transition across r²SCAN+U's least direct gap is forbidden or nearly so: its Kane energy 2|p|²/m is under 0.01 eV. The first transition at that point whose mean Kane energy is 1 eV or more lies 1.27 eV higher.", "The polarisations' onsets lie close together: their spread, from where one reaches 1 per μm to where all do, is 0.06 eV.", "Up to 11 eV, the mean ε₂, smoothed, has peaks of 2.0 at 4.3 eV, 6.1 at 5.2 eV, 3.6 at 6.8 eV and 6.0 at 9.8 eV."]}, "run_times": {"this_property": ["HSE06 single point with band energies (24 atoms, 20 k-points, bands at 10 k-points, spin-polarised): 93 s on 16 vCPUs (AMD EPYC).", "r²SCAN+U single point with independent-particle optics, 2 runs (24 atoms, 128 k-points, spin-polarised): 77 s (1 k-point for the optics, 116 empty bands) and 52 min (149 empty bands) on 16 vCPUs (AMD EPYC).", "Together these used 14 vCPU-hours."]}}